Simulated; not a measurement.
{"material": "amorphous Al₀.₆Ta₀.₄O₁.₉ on monolayer WSe₂", "family": "amorphous insulators on monolayer channels", "design": {"channel": "WSe2", "host": "Al", "guest": "Ta", "share": 0.4, "nitrogen": 0}, "what": "one periodic stack of amorphous Al₀.₆Ta₀.₄O₁.₉ and monolayer WSe₂, with two interfaces", "formula": "Al26Ta18W12H8O88Se24", "method": "A stack is periodic, with one perfect trigonal prismatic sheet of 12 formula units between the two faces of a film of the insulator. The film was melted and quenched alone by the learned potential PET-MAD, with every mass set to 25 u, and four hydrogens on each face, which extra anions balance (two H₂O in an oxide). Restraints kept it within 21 Å, the anions apart, and each hydrogen on an anion near its face. That potential, with D3's dispersion, laid the sheet on the film and set the stack's height. Then r²SCAN+rVV10 relaxed its atoms for up to about eight steps at Γ, and r²SCAN at one other k-point lined up the sheet and the film's middle by the potentials at their atoms. The insulator's edges are medians over 6 cells of the glass alone, which PET-MAD quenched and r²SCAN relaxed. They are from PBE0 with 1/ε∞ of exact exchange, in one snapshot of PET-MAD's zero-point and 300 K vibrations. The sheet is cut from the 2H crystal, as r²SCAN+rVV10 relaxes that. Its edges are the free sheet's in HSE06, each moved as spin–orbit coupling moves r²SCAN's. The code is our DFT code, but for the crystal, the spin–orbit shifts and the glass's ε∞, which are VASP's.", "check_against_measurements": {"summary": "This method failed its check, against 20 barriers for holes by photoemission on MoS₂ and WS₂ of one or more layers. A change of insulator was 1.31 eV off (root mean square), where 0.5 was allowed and predicting no change gives 1.28. The values were 1.0 eV off, and the worst, one each of TiO₂ and ZnO, 2.5 eV. Three changes of channel on silica were 0.95 eV off, against 0.57. Six conduction edges by internal photoemission were from 0.4 eV too low to 1.4 eV too high. These figures are from before hydrogen was tethered to the anions in the melt. The channel's gap, which the barrier for electrons subtracts, is unchecked, as are the density, the permittivity and the bonds.", "properties": {}}, "caveats": ["The barriers rest on the dipoles of the film's faces, which the potential and the assumed amount of hydrogen set, and the standard errors leave that out. The potential feels no long-range field, and nothing keeps a film unpolarised. So a stack's barriers are for the film's middle, between faces whose own can differ by 2 eV. An insulator that is grown on a sheet may meet it quite differently, and its screening of the sheet's gap isn't included.", "A stack has a gap if r²SCAN gives it over 0.3 eV at its one k-point. The others are averaged in, and the mean is unsound if they are the majority.", "By our own rule, a cell is partly crystallised if its cations' strongest Bragg peak is over half a perfect crystal's. Glassy ones have 0.15 to 0.4 of it, and some lie between.", "The hybrid's gaps of these glasses can miss those of real films by about 2 eV either way. Silica's is 9.9 eV against a measured 8.9 (Afanas'ev and Stesmans, 2000).", "The quick quench leaves defects in some films, such as molecules of water, or silicon with under four anions."], "this_stack": {"electron_barrier_ev": 1.071, "hole_barrier_ev": 3.655, "r2scan_gap_at_one_k_point_ev": 2.058}, "mean_of_all_stacks": {"electron_barrier_ev": 0.874, "hole_barrier_ev": 3.851, "percent_with_a_gap": 100.0}, "partly_crystallised": false, "strongest_bragg_peak_of_the_cations": 0.277, "closest_pair_across_without_hydrogen": {"atoms": "Se–O", "angstrom": 2.87}, "hydrogens_on_no_anion": 0, "oxygens_with_two_or_more_hydrogens": 1, "quench_ps": 14.7, "structure_from_learned_potential": {"lattice_angstrom": [[11.424, 0.0, 0.0], [-5.712, 9.894, 0.0], [0.0, 0.0, 26.154]], "sites_fractional": [["W", 0.1586, 0.6454, 0.058], ["Se", 0.8259, 0.3118, 0.9941], ["Se", 0.8252, 0.3125, 0.1215], ["W", 0.3256, 0.979, 0.0577], ["Se", 0.9929, 0.6454, 0.9938], ["Se", 0.9913, 0.6453, 0.1212], ["W", 0.1594, 0.1455, 0.0577], ["Se", 0.8261, 0.8135, 0.9948], ["Se", 0.8253, 0.8104, 0.1198], ["W", 0.3245, 0.4779, 0.0581], ["Se", 0.9923, 0.1461, 0.9945], ["Se", 0.9924, 0.1452, 0.1216], ["W", 0.492, 0.8131, 0.0581], ["Se", 0.1584, 0.4787, 0.9944], ["Se", 0.159, 0.4789, 0.1219], ["W", 0.4924, 0.312, 0.0571], ["Se", 0.1602, 0.9795, 0.9939], ["Se", 0.1585, 0.9788, 0.1213], ["W", 0.6586, 0.6438, 0.0572], ["Se", 0.3252, 0.3122, 0.994], ["Se", 0.3262, 0.312, 0.1213], ["W", 0.8256, 0.9797, 0.058], ["Se", 0.4905, 0.6446, 0.9951], ["Se", 0.4932, 0.6457, 0.1213], ["W", 0.6589, 0.1458, 0.0578], ["Se", 0.3255, 0.8121, 0.9944], ["Se", 0.3254, 0.8125, 0.1216], ["W", 0.8253, 0.4785, 0.0574], ["Se", 0.4924, 0.145, 0.9937], ["Se", 0.4921, 0.146, 0.1212], ["W", 0.9936, 0.8122, 0.0572], ["Se", 0.6593, 0.4785, 0.9932], ["Se", 0.6582, 0.478, 0.1207], ["W", 0.9922, 0.3125, 0.0582], ["Se", 0.6589, 0.9792, 0.9944], ["Se", 0.6592, 0.9791, 0.1217], ["O", 0.554, 0.0155, 0.5707], ["Ta", 0.3707, 0.624, 0.5279], ["O", 0.7289, 0.0008, 0.8106], ["O", 0.8643, 0.8555, 0.5234], ["O", 0.4375, 0.835, 0.6378], ["O", 0.7399, 0.582, 0.239], ["Ta", 0.8891, 0.7038, 0.5171], ["O", 0.8208, 0.2895, 0.8258], ["Al", 0.3533, 0.3683, 0.7392], ["O", 0.9619, 0.6903, 0.7847], ["Al", 0.4854, 0.2639, 0.3635], ["Al", 0.3977, 0.2259, 0.6429], ["O", 0.045, 0.7918, 0.6968], ["O", 0.3786, 0.257, 0.5015], ["Ta", 0.7871, 0.2478, 0.4387], ["O", 0.3475, 0.7309, 0.3382], ["O", 0.8002, 0.6458, 0.3829], ["O", 0.4659, 0.3362, 0.699], ["O", 0.7561, 0.1251, 0.7279], ["O", 0.5246, 0.3842, 0.4161], ["Al", 0.0998, 0.8434, 0.763], ["O", 0.1384, 0.0602, 0.2651], ["O", 0.5864, 0.6716, 0.2817], ["O", 0.0288, 0.3483, 0.6336], ["Al", 0.5696, 0.7876, 0.6345], ["Al", 0.7085, 0.505, 0.4195], ["Al", 0.7519, 0.9583, 0.4259], ["O", 0.225, 0.7796, 0.4202], ["O", 0.4392, 0.5602, 0.3569], ["O", 0.368, 0.3431, 0.6105], ["O", 0.1198, 0.9975, 0.5722], ["O", 0.7775, 0.3925, 0.4158], ["O", 0.6533, 0.8516, 0.6989], ["Ta", 0.5458, 0.9786, 0.504], ["O", 0.8828, 0.3952, 0.5606], ["Ta", 0.0829, 0.441, 0.6971], ["O", 0.5184, 0.0128, 0.7585], ["O", 0.1557, 0.0419, 0.4699], ["O", 0.7495, 0.5648, 0.4828], ["O", 0.205, 0.2925, 0.4361], ["O", 0.0226, 0.3157, 0.7504], ["O", 0.5487, 0.1595, 0.3523], ["O", 0.3459, 0.9674, 0.5013], ["Ta", 0.238, 0.692, 0.6233], ["Al", 0.9472, 0.7586, 0.3526], ["O", 0.7462, 0.7386, 0.7899], ["Al", 0.9123, 0.6243, 0.7209], ["O", 0.1526, 0.526, 0.4226], ["Al", 0.5884, 0.8599, 0.8426], ["Ta", 0.4082, 0.0063, 0.8201], ["O", 0.9301, 0.283, 0.4857], ["O", 0.9626, 0.2891, 0.3967], ["Al", 0.3843, 0.3737, 0.455], ["Al", 0.689, 0.3318, 0.8145], ["O", 0.0605, 0.7473, 0.4975], ["Al", 0.6175, 0.1585, 0.7193], ["O", 0.0651, 0.9734, 0.7748], ["Al", 0.2322, 0.2154, 0.3056], ["O", 0.9263, 0.0283, 0.4226], ["O", 0.3289, 0.363, 0.2743], ["O", 0.563, 0.4049, 0.3168], ["O", 0.6339, 0.8103, 0.3965], ["O", 0.6236, 0.1596, 0.4766], ["Al", 0.8172, 0.6538, 0.8219], ["O", 0.5993, 0.9314, 0.3112], ["O", 0.8943, 0.827, 0.301], ["O", 0.2594, 0.8839, 0.7783], ["Al", 0.6332, 0.9467, 0.7485], ["O", 0.2638, 0.2543, 0.7875], ["Ta", 0.6123, 0.6826, 0.7403], ["O", 0.7235, 0.9149, 0.603], ["O", 0.6435, 0.7939, 0.8903], ["Ta", 0.1212, 0.9374, 0.6433], ["O", 0.2278, 0.6236, 0.6916], ["O", 0.7195, 0.0845, 0.3969], ["O", 0.0453, 0.6813, 0.3397], ["Al", 0.8697, 0.4995, 0.6073], ["O", 0.2565, 0.409, 0.6963], ["O", 0.5384, 0.1873, 0.8316], ["Ta", 0.5233, 0.7501, 0.3392], ["O", 0.4665, 0.908, 0.8591], ["O", 0.387, 0.1162, 0.5892], ["O", 0.2478, 0.8738, 0.6246], ["O", 0.2408, 0.6988, 0.5457], ["O", 0.3059, 0.183, 0.3593], ["O", 0.0881, 0.1889, 0.3413], ["O", 0.8033, 0.2261, 0.3089], ["O", 0.7325, 0.4114, 0.6455], ["O", 0.9608, 0.1509, 0.5635], ["Ta", 0.1049, 0.0832, 0.4069], ["O", 0.6996, 0.9693, 0.4883], ["Al", 0.9525, 0.98, 0.2638], ["O", 0.2719, 0.0522, 0.8491], ["O", 0.9494, 0.1379, 0.2638], ["Al", 0.1015, 0.3681, 0.449], ["Ta", 0.8771, 0.1864, 0.7929], ["O", 0.6696, 0.3181, 0.7458], ["Al", 0.4404, 0.9981, 0.6214], ["O", 0.7271, 0.487, 0.835], ["Al", 0.6463, 0.4178, 0.6983], ["O", 0.5212, 0.7119, 0.5667], ["O", 0.8693, 0.7494, 0.8819], ["O", 0.0922, 0.4628, 0.318], ["Al", 0.4707, 0.4925, 0.3029], ["O", 0.52, 0.6226, 0.6646], ["O", 0.2918, 0.5545, 0.6021], ["O", 0.96, 0.5004, 0.7141], ["O", 0.5376, 0.7797, 0.7816], ["O", 0.2374, 0.0934, 0.6736], ["Al", 0.2332, 0.7857, 0.487], ["O", 0.8673, 0.6434, 0.5828], ["Ta", 0.2834, 0.0857, 0.5258], ["Al", 0.3678, 0.4764, 0.6412], ["O", 0.7418, 0.5911, 0.7148], ["Ta", 0.8899, 0.9686, 0.5806], ["O", 0.4154, 0.5253, 0.4836], ["O", 0.5112, 0.1287, 0.6672], ["O", 0.8241, 0.8851, 0.2208], ["O", 0.067, 0.9246, 0.3756], ["O", 0.9474, 0.9282, 0.6424], ["Ta", 0.1449, 0.101, 0.8245], ["Al", 0.754, 0.7355, 0.2566], ["O", 0.0059, 0.1636, 0.8297], ["Al", 0.6483, 0.0932, 0.3346], ["O", 0.0489, 0.594, 0.622], ["Ta", 0.0064, 0.3363, 0.5605], ["O", 0.4184, 0.7897, 0.4844], ["O", 0.4802, 0.52, 0.765], ["O", 0.1615, 0.4333, 0.5186], ["Ta", 0.1753, 0.6491, 0.3701], ["Ta", 0.9832, 0.2826, 0.3254], ["O", 0.0305, 0.9987, 0.8875], ["H", 0.1684, 0.9961, 0.2718], ["H", 0.8158, 0.5783, 0.2254], ["H", 0.6367, 0.4251, 0.2935], ["H", 0.8724, 0.122, 0.2432], ["H", 0.5789, 0.7374, 0.9157], ["H", 0.7903, 0.7553, 0.8934], ["H", 0.9463, 0.8508, 0.883], ["H", 0.961, 0.0228, 0.8905]]}, "structure_after_r2scan": {"lattice_angstrom": [[11.424, 0.0, 0.0], [-5.712, 9.894, 0.0], [0.0, 0.0, 26.154]], "sites_fractional": [["W", 0.0911, 0.5698, 0.0641], ["Se", 0.7566, 0.2365, 1.0], ["Se", 0.7582, 0.237, 0.1277], ["W", 0.2573, 0.9032, 0.0645], ["Se", 0.9243, 0.5701, 0.0002], ["Se", 0.9239, 0.5696, 0.1278], ["W", 0.091, 0.07, 0.0637], ["Se", 0.7571, 0.7357, 0.0003], ["Se", 0.7543, 0.734, 0.1266], ["W", 0.257, 0.4032, 0.0636], ["Se", 0.9236, 0.0696, 0.9999], ["Se", 0.9239, 0.071, 0.1268], ["W", 0.4244, 0.7373, 0.0643], ["Se", 0.0911, 0.4041, 0.9996], ["Se", 0.091, 0.4028, 0.1278], ["W", 0.4242, 0.2366, 0.0638], ["Se", 0.0911, 0.9027, 0.0004], ["Se", 0.09, 0.9036, 0.1282], ["W", 0.5896, 0.5677, 0.0633], ["Se", 0.2576, 0.2365, 0.9999], ["Se", 0.2573, 0.2369, 0.1276], ["W", 0.7566, 0.9029, 0.0639], ["Se", 0.4239, 0.5707, 0.9998], ["Se", 0.4242, 0.5693, 0.1276], ["W", 0.5907, 0.0698, 0.0643], ["Se", 0.2576, 0.7372, 0.0004], ["Se", 0.2576, 0.7363, 0.1282], ["W", 0.7568, 0.4031, 0.0638], ["Se", 0.4237, 0.0691, 0.0002], ["Se", 0.4242, 0.0704, 0.1281], ["W", 0.924, 0.7364, 0.0641], ["Se", 0.5905, 0.4019, 0.9994], ["Se", 0.5903, 0.4029, 0.1279], ["W", 0.9247, 0.2378, 0.0634], ["Se", 0.59, 0.9038, 0.0004], ["Se", 0.5916, 0.9034, 0.1284], ["O", 0.5726, 0.0376, 0.5689], ["Ta", 0.389, 0.6442, 0.5255], ["O", 0.7444, 0.0211, 0.8082], ["O", 0.8815, 0.8731, 0.5211], ["O", 0.4564, 0.8561, 0.6355], ["O", 0.7582, 0.59, 0.2445], ["Ta", 0.9075, 0.7218, 0.5147], ["O", 0.8396, 0.3118, 0.8237], ["Al", 0.3697, 0.3884, 0.7377], ["O", 0.9797, 0.7144, 0.7846], ["Al", 0.5018, 0.2803, 0.3624], ["Al", 0.4158, 0.2444, 0.6417], ["O", 0.0629, 0.8142, 0.6966], ["O", 0.3965, 0.2765, 0.5002], ["Ta", 0.8052, 0.2647, 0.4363], ["O", 0.3637, 0.7438, 0.3364], ["O", 0.8204, 0.6645, 0.3844], ["O", 0.4833, 0.3565, 0.6977], ["O", 0.7738, 0.1457, 0.7253], ["O", 0.5418, 0.4007, 0.4152], ["Al", 0.1188, 0.8671, 0.7627], ["O", 0.1533, 0.0826, 0.261], ["O", 0.6048, 0.6869, 0.2809], ["O", 0.0444, 0.3667, 0.6321], ["Al", 0.5877, 0.8076, 0.6321], ["Al", 0.7255, 0.521, 0.4194], ["Al", 0.7684, 0.9738, 0.4248], ["O", 0.2442, 0.7986, 0.4179], ["O", 0.456, 0.5752, 0.3557], ["O", 0.3851, 0.3609, 0.609], ["O", 0.1358, 0.0168, 0.5707], ["O", 0.7954, 0.4095, 0.4139], ["O", 0.6696, 0.8721, 0.6966], ["Ta", 0.563, 0.9983, 0.5023], ["O", 0.8984, 0.4131, 0.5591], ["Ta", 0.0991, 0.4618, 0.6949], ["O", 0.5357, 0.0334, 0.7552], ["O", 0.1719, 0.0613, 0.469], ["O", 0.7661, 0.5777, 0.4831], ["O", 0.2219, 0.3107, 0.4347], ["O", 0.0391, 0.3372, 0.7479], ["O", 0.5641, 0.1742, 0.3529], ["O", 0.3638, 0.9868, 0.4995], ["Ta", 0.2569, 0.712, 0.6218], ["Al", 0.9651, 0.7763, 0.3522], ["O", 0.763, 0.7607, 0.7876], ["Al", 0.9302, 0.6475, 0.721], ["O", 0.166, 0.5424, 0.4212], ["Al", 0.6057, 0.8802, 0.8404], ["Ta", 0.4274, 0.0266, 0.8178], ["O", 0.9478, 0.302, 0.4841], ["O", 0.9793, 0.3016, 0.3952], ["Al", 0.4011, 0.3919, 0.4532], ["Al", 0.7085, 0.3547, 0.8124], ["O", 0.079, 0.7651, 0.4953], ["Al", 0.6361, 0.1803, 0.717], ["O", 0.082, 0.9942, 0.7763], ["Al", 0.2486, 0.2314, 0.3033], ["O", 0.9432, 0.0452, 0.421], ["O", 0.3458, 0.3802, 0.2728], ["O", 0.5788, 0.4191, 0.3156], ["O", 0.6511, 0.8254, 0.3956], ["O", 0.6415, 0.1781, 0.4745], ["Al", 0.8348, 0.6797, 0.8218], ["O", 0.6146, 0.9465, 0.3102], ["O", 0.9096, 0.8453, 0.3022], ["O", 0.2794, 0.9048, 0.7752], ["Al", 0.6503, 0.9677, 0.7464], ["O", 0.2823, 0.2777, 0.7869], ["Ta", 0.6295, 0.7038, 0.7381], ["O", 0.7424, 0.9331, 0.6008], ["O", 0.6624, 0.8115, 0.8868], ["Ta", 0.1383, 0.9573, 0.6422], ["O", 0.2472, 0.6446, 0.6896], ["O", 0.7349, 0.0984, 0.3957], ["O", 0.0619, 0.6979, 0.3384], ["Al", 0.8877, 0.5199, 0.6054], ["O", 0.2741, 0.4292, 0.6941], ["O", 0.5583, 0.208, 0.8286], ["Ta", 0.5414, 0.765, 0.338], ["O", 0.4842, 0.9276, 0.857], ["O", 0.4019, 0.1334, 0.5877], ["O", 0.2645, 0.8926, 0.6233], ["O", 0.26, 0.7192, 0.5438], ["O", 0.3221, 0.2013, 0.358], ["O", 0.103, 0.2019, 0.3387], ["O", 0.8175, 0.2437, 0.3094], ["O", 0.7486, 0.4328, 0.643], ["O", 0.9784, 0.1705, 0.5617], ["Ta", 0.1218, 0.1, 0.405], ["O", 0.7173, 0.9883, 0.4872], ["Al", 0.9682, 0.9933, 0.2619], ["O", 0.2926, 0.0716, 0.8461], ["O", 0.9536, 0.1448, 0.2639], ["Al", 0.1172, 0.385, 0.4474], ["Ta", 0.8938, 0.2068, 0.7911], ["O", 0.6885, 0.34, 0.7435], ["Al", 0.4573, 0.0181, 0.6195], ["O", 0.7465, 0.511, 0.8325], ["Al", 0.6644, 0.4395, 0.6964], ["O", 0.539, 0.7327, 0.5644], ["O", 0.8751, 0.7837, 0.8798], ["O", 0.1065, 0.4764, 0.3166], ["Al", 0.4882, 0.5082, 0.3014], ["O", 0.5381, 0.6426, 0.6617], ["O", 0.3109, 0.5746, 0.6001], ["O", 0.9782, 0.5242, 0.7123], ["O", 0.554, 0.8001, 0.7794], ["O", 0.2544, 0.1133, 0.6726], ["Al", 0.2519, 0.8053, 0.4847], ["O", 0.8911, 0.667, 0.5811], ["Ta", 0.3002, 0.105, 0.524], ["Al", 0.3857, 0.4953, 0.6392], ["O", 0.7597, 0.6126, 0.7131], ["Ta", 0.9093, 0.9875, 0.5782], ["O", 0.4333, 0.5439, 0.4818], ["O", 0.5281, 0.1503, 0.6651], ["O", 0.846, 0.8915, 0.2183], ["O", 0.086, 0.9406, 0.376], ["O", 0.9645, 0.9473, 0.6408], ["Ta", 0.1656, 0.1247, 0.825], ["Al", 0.7736, 0.7469, 0.2565], ["O", 0.0213, 0.1834, 0.8271], ["Al", 0.6628, 0.1076, 0.334], ["O", 0.0673, 0.6112, 0.6202], ["Ta", 0.0232, 0.3559, 0.5586], ["O", 0.4352, 0.8085, 0.4816], ["O", 0.4968, 0.5416, 0.7625], ["O", 0.1792, 0.4532, 0.5169], ["Ta", 0.1919, 0.6659, 0.3685], ["Ta", 0.9974, 0.2966, 0.3234], ["O", 0.0722, 0.0425, 0.8914], ["H", 0.1983, 0.0409, 0.2438], ["H", 0.8259, 0.5811, 0.226], ["H", 0.6561, 0.446, 0.2929], ["H", 0.8768, 0.1286, 0.2432], ["H", 0.6077, 0.7688, 0.9164], ["H", 0.7941, 0.7973, 0.8854], ["H", 0.9572, 0.8751, 0.8844], ["H", 0.0117, 0.0736, 0.9022]]}, "definitions": "The barrier for holes is the channel's valence edge less the insulator's, and that for electrons is the insulator's conduction edge less the channel's. By our own rule, the glass's valence edge passes over one filled level for every 20 anions, which in oxides usually puts it 0.2 to 0.7 eV under the highest, and with nitrogen can put it further. Its conduction edge passes over up to as many empty levels that are spread over fewer than ten atoms.", "run_times": ["r²SCAN and HSE06 on the channel in our DFT code, 2 runs (3 to 12 atoms): 24 to 45 s each on 16 vCPUs (AMD EPYC, Intel Xeon).", "melt, quench and vibrations of the glass with PET-MAD, 6 runs (110 atoms): 2,132 to 2,252 s each on 4 vCPUs (AMD EPYC).", "r²SCAN relaxation of the glass in our DFT code, 6 runs (110 atoms): 205 to 323 s each on 16 vCPUs (AMD EPYC, Intel Xeon).", "levels of the glass in our DFT code, once with HSE06 and twice with dielectric-dependent PBE0, 6 runs (110 atoms): 183 to 778 s each on 16 vCPUs (AMD EPYC, Intel Xeon).", "melt and quench of the film with PET-MAD, 16 runs (140 atoms): 968 to 2,696 s each on 4 vCPUs (AMD EPYC, Intel Xeon).", "relaxation of the sheet on the film with PET-MAD and D3, 16 runs (176 atoms): 265 to 704 s each on 4 vCPUs (AMD EPYC, Intel Xeon).", "r²SCAN+rVV10 relaxation of the stack in our DFT code, 16 runs (176 atoms): 73 to 151 s each on 16 vCPUs (AMD EPYC, Intel Xeon)."]}